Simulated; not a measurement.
{"fragment": "W(CH3)(CH)", "formula": "WC2H4", "face": "W(110)", "about": "Part of a network of reactions for the thermal atomic layer deposition of W on itself. The slab was cut from the crystal at rev-vdW-DF2's lattice (a = 3.172 Å), and is 6.7 Å thick, with its lowest 50% of atoms held. In rev-vdW-DF2's tests of this slab with Cl, CO and an adatom, a finer k-mesh than the energies' moved an energy of adsorption by up to 0.04 eV (2.1%), a wider cell (where the site was the same) by 0.010 eV (0.5%), and more held layers by 0.02 eV (0.8%), where the percentages are of those energies' mean size.", "method": "Plane-wave PAW DFT. rev-vdW-DF2 made the structures and vibrations, from starts that learned potentials proposed, and r²SCAN+rVV10, optB88-vdW and RPBE are single points on those structures. optB88-vdW is close kin to rev-vdW-DF2, so their agreement shows little, and RPBE has no dispersion, so it binds large fragments too weakly. A star marks what is adsorbed. Each fragment is alone in its cell on a clean face, where a film that grows is crowded and rough. Energies are electronic, with no zero-point energy unless they say so. The slab is W64, with its lowest 32 atoms held, in a cell of 1.14 nm² by 25 Å, with a dipole correction. Its k-mesh is 3×3 for structures and 3×3 for energies, which are extrapolated from a Gaussian smearing of 0.2 eV. Each energy had a search for lower electronic states. rev-vdW-DF2's also tested for a magnet, and the other methods have spin only where it found one. Free molecules and solids were relaxed in rev-vdW-DF2 too, in cells and meshes of their own, and each method has one cutoff for them and the slab. Atoms count as bonded within 1.22 times the sum of their covalent radii plus 0.1 Å, and hollows of different stacking aren't told apart. Wavenumbers are with the slab held still, so by the reduced mass the stretch of a bond to one of its atoms is too low, by up to about half where that atom is much the lighter.", "search": "The learned potential PET-MAD relaxed 112 starts, which were made by docking it at random sites. It then tried 64 changes to the lowest. Another learned potential relaxed 144 more starts. DFT relaxed 3 of the proposed structures.", "known_errors": ["Against 9 binding energies of H, O and small molecules on Ru, Rh and Ir, derived from measurements, the mean absolute error was 0.33 eV (29% of the mean size) in rev-vdW-DF2, 0.49 (43%) in r²SCAN+rVV10, 0.33 (29%) in optB88-vdW and 0.29 (25%) in RPBE. In rev-vdW-DF2, all of them were too strong. RPBE's error is mostly that of NH₃ and two alkanes, which it binds too weakly or not at all. In rev-vdW-DF2, 7 differences between them of over 0.2 eV (0.61 on average) were 25% off, and 100% had the right sign. So rev-vdW-DF2 missed our pass mark (0.2 eV and 25%, with differences under 50% off and 85% right in sign). Trends between faces are barely tested. No measured case had a halogen, a precursor or a large ligand, or was on Mo or a compound.", "In all 26 whole reactions that were checked against tabulated enthalpies (of metal halides, carbonyls and RuO₄), all four methods put the way from the gaseous precursor to the film too far uphill, by a mean 1.6 to 1.9 eV a molecule (47% to 57% of the mean size). Their spread doesn't show this error, and how it's shared among the steps is unknown.", "A random 75 early fragments were searched again, about three times as hard and from another seed. In rev-vdW-DF2 that found a state over 0.1 eV lower (3% of a mean formation energy) in 6 of them, by at most 0.8 eV. The larger ones among them had had about 50 to 65 starts on PET-MAD, where later ones have 112."], "first_starts_that_became_something_else_on_PET-MAD": {"W(CH)* + CH3*": 2, "W(CH3CH)*": 1}, "formation_energy_eV": {"reaction": "W(solid) + 2 CH4(g) → W(CH3)(CH)* + 2 H2(g)", "rev-vdW-DF2": 1.15, "r²SCAN+rVV10": 1.09, "optB88-vdW": 1.18, "RPBE": 1.9, "range": "0.81 eV, 61% of their mean size (0.09 eV without RPBE)", "signs": "agree"}, "in_rev-vdW-DF2": {"bonded": "W to 4 W; C to 1 W; H to 1 W; C to 3 W", "bonds_to_the_slab_Å": {"W1–W(s)": [2.48, 2.53, 2.87, 2.98], "C2–W(s)": [2.5], "H5–W(s)": [2.15], "C6–W(s)": [2.17, 2.23, 2.27]}, "own_bonds_Å": {"W1–C2": 2.15, "C2–H3": 1.1, "C2–H4": 1.11, "C2–H5": 1.14, "W1–C6": 2.14, "C6–H7": 1.11}, "bader_charge_e": -1.05, "bader_charges_e": {"W1": 0.54, "C2": -0.53, "H3": 0.03, "H4": 0.02, "H5": -0.01, "C6": -1.16, "H7": 0.05}, "work_function_eV": {"clean": 5.02, "with_it": 4.34}, "d_band_centre_of_the_bonded_atoms_when_clean_eV": 0.0, "largest_move_of_a_slab_atom_Å": 0.16, "wavenumbers_cm-1": "81 109 146 170 237 297 384 408 437 483 523 538 592 682 1213 1255 1353 2477 2840 2861 2960", "poses_and_their_eV_above_it_on_the_structures_mesh": [["W to 4 W; C to 1 W; H to 1 W; C to 3 W", 0.0], ["W to 4 W; C to 3 W", 0.15], ["W to 4 W; C to 1 W; H to 1 W; C to 3 W", 0.39]], "structure_Å": "W1 0.00 0.00 1.93; C2 -1.71 1.10 2.65; H3 -1.32 1.91 3.29; H4 -2.17 0.29 3.26; H5 -2.63 1.56 2.16; C6 2.08 0.21 1.48; H7 2.69 0.55 2.35; W(s) -0.94 -1.39 0.04; W(s) -1.91 1.21 0.16; W(s) 1.84 -1.43 0.07; W(s) 0.83 1.30 -0.01; W(s) 3.57 1.17 0.07"}, "run_times": ["a search for a fragment's poses with the learned potential PET-MAD (71 atoms): 352 s on 16 vCPUs (AMD EPYC).", "relaxations with a learned potential, and not DFT (71 atoms): 20 s on one shared H100.", "rev-vdW-DF2 relaxation of a slab, 4 runs (64 to 71 atoms): 78 to 731 s each on 16 vCPUs (AMD EPYC, Intel Xeon).", "rev-vdW-DF2 single point on a slab, with a search for lower electronic states, 3 runs (64 to 71 atoms): 122 to 1,206 s each on 16 vCPUs (AMD EPYC, Intel Xeon).", "r²SCAN+rVV10 single point on a slab, with a search for lower electronic states, 2 runs (64 to 71 atoms): 151 to 215 s each on 16 vCPUs (AMD EPYC).", "optB88-vdW single point on a slab, with a search for lower electronic states, 2 runs (64 to 71 atoms): 45 to 57 s each on 16 vCPUs (AMD EPYC).", "RPBE single point on a slab, with a search for lower electronic states, 2 runs (64 to 71 atoms): 29 to 57 s each on 16 vCPUs (AMD EPYC).", "rev-vdW-DF2 force constants of an adsorbate by finite differences in the DFT code, 2 runs (71 atoms): 533 to 972 s each on 16 vCPUs (AMD EPYC)."]}